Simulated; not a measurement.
{"film": "amorphous In–Ga–Zn oxide (In:Ga:Zn = 3:2:1)", "defect": "an oxygen vacancy", "method": "Plane-wave PAW DFT in VASP 6.6.1, with the potentials In_d, Ga_d_GW, Zn, O and H, at 450 eV, in a periodic amorphous cell of about 72 metal atoms, made self-consistent at the one k-point (¼, ¼, ¼). Each run begins with a rough one in PBEsol, which in a charged cell gives a BRMIX warning, as it starts from neutral atoms. Every run is a single point at a structure that r²SCAN relaxed in our DFT code, in a cell that a learned potential had quenched. A defect's structure is a minimum from a search about one site. It needn't be the lowest there, nor its charge the stable one. The cell has one defect for about 100 O, and a uniform background cancels any charge. Its O are matched to the perfect film's by the least movement, which also names any vacant site, and a distance from the defect is from the nearest of that site and its H. r²SCAN and LAK are meta-GGAs, and HSE06 is a screened hybrid. A shift is a core electron's binding energy, as XPS sees it, less its element's mean in the perfect cell. An initial-state shift has no hole, and is that of the depth of r²SCAN's 1s level, for the metals too. A shift with the hole comes from the cost in total energy of taking an electron from one atom's O 1s, In 3d, Ga 2p or Zn 2p shell and out of the cell, while the valence electrons relax, without spin, and the atoms and the other core electrons are held. That cost less the 1s level's depth is set against its mean over eight O, or two atoms of that metal, drawn at random from the perfect cell, and the difference is added to the initial-state shift. A defect's cell is aligned with the perfect one on the levels of the half of the atoms that lie furthest from the defect. The atoms described are any hydroxyl's O, the nearest metal to any H on metal and, where electrons are trapped, the nearby metal or pair of metals whose spheres gain most s electrons in r²SCAN. Beside an H, those must also match the metals that hold the electrons in our DFT code. If that leaves no O or no metal, the most changed one is added, which is that within 4 Å whose 1s level the defect moves most, up or down. In, Ga and Zn count as bonded to O within 2.65, 2.35 and 2.5 Å, and to H within 2.45, 2.2 and 2.25, and H to O within 1.3.", "film's_making": "The film is modelled by 8 cubic, periodic and stoichiometric cells of 174 atoms, with no surface and no hydrogen of their own. A learned potential cooled each from a melt, at 10 K/ps from 1,900 to 700 K, at no pressure. r²SCAN relaxed the cells to zero pressure, though a cube keeps a shear stress of about 1 GPa, and aged them: it put a vacancy (neutral, and +2) or a proton at each O, or a hydride beside each metal atom, relaxed, undid that and relaxed again, and kept any form that was over 0.04 eV lower with no O–O or metal–metal bond. A wider search can still find lower ones. A sputtered or ALD film isn't made so, and its structure may differ.", "known_errors": "An initial-state shift can have the wrong sign beside a defect: in our first 450 or so defects, r²SCAN's hole added 0.4 to 1.0 eV at a hydroxyl, and took 0.3 to 1.0 eV from a metal with trapped electrons, 0.2 ± 0.1 from a hydride's metal and 0.1 ± 0.2 from an O beside a vacancy. Beside a charged defect that was alone, with no free carriers, the shifts would be roughly 0.2 eV higher for each positive charge and lower for each negative one, which can be 100% of them, and that isn't added. The few drawn atoms leave the zero of the shifts with a hole unsure by about 0.04 eV, or 8% of a shift of 0.5 eV. In five defects' cells, a cutoff of 600 eV or four k-points moved r²SCAN's shifts by at most 0.01 eV, or 2% of their mean size. Between gases, such shifts were within about 5% of those of PySCF with all electrons, though each metal had only two or three gases. No larger cell was tried, and no second code has repeated a film.", "lab_check": "Against hydroxyls' measured O 1s shifts in eight crystalline hydroxides and oxyhydroxides, r²SCAN's were 14% (0.16 eV) off on average, mostly too small, which passes our bar of 25%. LAK's and HSE06's were 12% off. In amorphous InGaZnO₄, ZnGa₂O₄ and ZnAl₂O₄, seven separations of O 1s from a metal's line, less the same in that metal's own oxide, were 92% (0.23 eV) off in r²SCAN, which misses that bar, though the sources themselves scatter by 0.1 to 0.3 eV. The shifts of metal–metal bonds in GaSe and InSe had the right sign and were 33% too small, but are too few for a test. No shift at a vacancy or a hydride was checked.", "series": "XPS shifts: oxygen vacancies in amorphous In–Ga–Zn oxide (In:Ga:Zn = 3:2:1)", "cell": {"name": "cell 5, site 73", "atoms_with_no_defect": "In36 Ga24 Zn12 O102", "side_Å": 12.98, "film's_density_g/cm³": 6.15}, "charge": "0", "metals_about_the_vacant_site_in_the_perfect_film": "In2Ga", "atoms_within_4_Å_of_the_defect_or_described_below,_by_their_numbers_in_this_cell,_xyz_in_Å": "the vacant site: 0.00 0.00 0.00; In 27: 0.14 1.40 -1.02; In 1: -0.68 0.23 1.72; Ga 42: 1.52 -1.43 -1.57; O 96: -2.56 -0.20 0.76; O 76: 1.89 0.30 -1.96; O 92: 1.73 -2.16 0.07; O 117: 1.91 2.19 0.09; O 145: -0.58 -2.00 2.14; Ga 53: 1.26 -2.03 1.90; O 163: 1.48 -0.33 2.66; O 141: -0.04 -1.98 -2.34; O 88: -0.88 0.77 -2.99; O 168: -1.70 2.51 -1.30; Ga 40: -1.54 -0.95 -2.83; Zn 62: -2.85 -2.04 0.04; O 124: 0.17 2.34 2.64; In 4: -3.13 1.81 -0.09; In 2: 2.17 1.83 2.25; O 159: -2.87 -1.65 -1.85; In 12: 3.59 1.05 -0.77; O 136: 0.73 3.26 -2.15", "about_this_form": ["In r²SCAN this form's highest filled level lies 0.3 to 0.7 eV under the conduction edge. "], "atoms": [{"line": "O 1s of atom 136", "is": "the most changed O within 4 Å", "neighbours_(and_how_many_O_each_metal_has)": "Ga at 1.86 Å (4 O), Ga at 1.98 Å (5 O), In at 2.18 Å (6 O), In at 2.26 Å (5 O)", "from_the_defect_Å": 3.97, "in_the_perfect_film": "Ga at 1.86 Å (4 O), Ga at 2.02 Å (5 O), In at 2.12 Å (6 O), In at 2.18 Å (6 O)", "moved_from_there_Å": 0.2, "initial-state_shift_in_r²SCAN_eV": 0.0, "of_which_the_change_from_the_perfect_film_eV": -0.3, "shift_with_the_hole_eV": {"r²SCAN": 0.07, "LAK": 0.04, "HSE06": 0.06}}, {"line": "In 3d of atom 1", "is": "a metal with a share of the trapped electrons", "neighbours": "O at 2.15, 2.25, 2.27, 2.42 and 2.46 Å; nearest metal Ga at 2.98 Å", "from_the_defect_Å": 1.86, "in_the_perfect_film": "O at 2.11, 2.14, 2.18, 2.20, 2.29 and 2.36 Å; nearest metal Ga at 2.96 Å", "moved_from_there_Å": 0.32, "s_electrons_gained_in_r²SCAN": 0.12, "initial-state_shift_in_r²SCAN_eV": 0.3, "of_which_the_change_from_the_perfect_film_eV": 0.21, "shift_with_the_hole_eV": {"r²SCAN": -0.39, "LAK": -0.4, "HSE06": -0.47}}, {"line": "In 3d of atom 27", "is": "a metal with a share of the trapped electrons", "neighbours": "O at 2.17, 2.24, 2.26, 2.27 and 2.31 Å; nearest metal In at 3.09 Å", "from_the_defect_Å": 1.74, "in_the_perfect_film": "O at 2.08, 2.12, 2.13, 2.18, 2.20 and 2.31 Å; nearest metal Ga at 2.87 Å", "moved_from_there_Å": 0.37, "s_electrons_gained_in_r²SCAN": 0.09, "initial-state_shift_in_r²SCAN_eV": 0.07, "of_which_the_change_from_the_perfect_film_eV": 0.34, "shift_with_the_hole_eV": {"r²SCAN": -0.6, "LAK": -0.63, "HSE06": -0.68}}], "other_atoms_within_4_Å": {"columns": "the atom (and its neighbours), its distance from the defect in Å, its initial-state shift in r²SCAN, and the change in that from the perfect film, in eV", "rows": ["Ga 42 (4 O) 2.61 0.26 0.30", "O 96 (In3Zn) 2.68 -0.33 -0.07", "O 76 (In3Ga) 2.74 0.23 0.09", "O 92 (InGa2) 2.77 0.56 0.03", "O 117 (In3Ga) 2.91 -0.31 -0.07", "O 145 (In2Ga) 2.99 -0.08 -0.05", "Ga 53 (4 O) 3.05 0.07 0.05", "O 163 (In3Ga) 3.06 -0.05 -0.08", "O 141 (Ga3) 3.07 0.36 0.03", "O 88 (In2Ga2, was In2Ga) 3.21 -0.14 0.01", "O 168 (In2Ga) 3.30 -0.39 -0.24", "Ga 40 (4 O) 3.35 -0.12 -0.03", "Zn 62 (4 O) 3.51 0.09 -0.06", "O 124 (In4) 3.53 -0.26 -0.25", "In 4 (6 O) 3.62 -0.27 -0.15", "In 2 (6 O) 3.62 -0.62 -0.22", "O 159 (GaZn2) 3.80 -0.25 -0.05", "In 12 (6 O) 3.81 0.03 -0.02"]}, "initial-state_shifts_in_r²SCAN_of_the_cell's_101_O": {"mean_change_from_the_perfect_film_of_the_12_within_4_Å_eV": -0.08, "greatest_eV": {"here": 0.7, "at_the_same_sites_in_the_perfect_film": 0.63}, "number_over_+0.8_eV": {"here": 0, "at_the_same_sites_in_the_perfect_film": 0}}, "mean_seconds_for_one_hole_on_16_vCPUs,_with_the_last_two_starting_from_r²SCAN's_orbitals": {"the start in PBEsol": 264, "r²SCAN": 444, "LAK": 540, "HSE06": 2815}, "run_times": ["r²SCAN ground state, with core levels and field gradients, in VASP, 2 runs (173 to 174 atoms): 596 to 663 s each on 16 vCPUs (Intel Xeon).", "single points with a core hole in r²SCAN, then LAK, then HSE06, in VASP, 3 runs (173 atoms): 3,760 to 4,239 s each on 16 vCPUs (AMD EPYC, Intel Xeon).", "LAK ground state, with core levels and field gradients, in VASP (173 atoms): 717 s on 16 vCPUs (Intel Xeon).", "HSE06 ground state, with core levels and field gradients, in VASP (173 atoms): 3,397 s on 16 vCPUs (AMD EPYC)."]}